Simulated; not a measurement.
{"formula": "AgCd2GaS4", "space_group": "Pmn2_1", "property": "vacancy", "of": {"defect": "Cd vacancy", "charge": 0}, "method": {"name": "r²SCAN supercell, relaxed in a fixed cell", "program": "dft", "known_error": "In 25 pure metals the vacancy's energy was 0.3 eV from the measured one on average and up to 1.1 eV off, and five vacancies other than O's in compounds with a gap were 0.2 to 1.1 eV too low; no alloy or metallic compound was checked, and of magnetic compounds only two oxides, whose O vacancies were 0.3 and 0.9 eV too high."}, "notes": ["It is in a supercell of 64 atoms that repeats every 12.6 Å.", "In the compound the chemical potential of Cd is at most its element's, and wherever it is lower, the vacancy costs less by as much.", "A hybrid might put the form with bonded anions lowest, since a functional without exact exchange favours holes that are spread out. HSE with 34.5% exact exchange and spin–orbit coupling puts the Te–Te pair of CdTe's Cd vacancy 0.52 eV under the tetrahedral form (Kavanagh et al., arXiv:2103.00984).", "This functional tends to spread holes that may really be localised, with a distortion and a deep level, and no starting structure was made to localise a single one.", "Only the neutral defect was calculated, though in a crystal with a gap a charged one may cost less.", "The remaining notes are on the crystal's structure and ground state.", "r²SCAN puts Cu's and Ag's filled d levels too high, so such a compound's gap is typically 0.6 to 1.1 eV too narrow, and can close."], "caution": "Some of these results are doubtful; see the notes after them.", "structure": {"cell": {"a": 8.178, "b": 6.926, "c": 6.631}, "sites": [["Ag", "2a", 0, 0.1596, 0], ["Cd", "4b", 0.2472, 0.3239, 0.496], ["Ga", "2a", 0, 0.8228, 0.4998], ["S", "2a", 0, 0.1338, 0.6146], ["S", "2a", 0, 0.8201, 0.1557], ["S", "4b", 0.2324, 0.6749, 0.6125]], "relaxed_in": "r²SCAN", "starting_structure": "a measured one from the Crystallography Open Database"}, "values": {"formation_energy_with_its_atom_put_in_its_element_eV": 3.92, "the_same_with_no_atom_moved_eV": 4.24, "element_as": "hcp Cd (space group P6_3/mmc)", "change_of_net_moment_muB": null}, "ground_state": {"method": "r²SCAN", "program": "dft", "energy_above_hull_meV_per_atom": 0, "magnetic_order": "none"}, "notes_on_the_results": {"notes": ["Relaxing moves the nearest atoms: 4 S by 0.09 to 0.21 Å inwards.", "It has a moment of 1.44 μB. This cell's electrons don't divide between the spins in whole numbers, as a lone defect's would, so its moment is unsure. The crystal's gap in r²SCAN is 1.59 eV, and the vacancy leaves 2.0 holes in the valence band or near it. Electrons or holes crowd the band of so small a cell, and an estimate of that, 0.11 eV, has been taken off the energy. Even so, the vacancy's energy can lie 0.5 eV from a lone one's.", "A learned potential (PET-OMat) gave DFT its first guess, and found no other low minimum by pushing the atoms around this vacancy. Four further starting structures for DFT had a new bond between two of the vacancy's anions. Those gave no clearly lower form. Also relaxed: the same site from a starting structure with bonded anions, 0.16 eV higher (its largest move is S's 1.28 Å and its shortest new contact is S–S at 2.12 Å); the same site from a starting structure with bonded anions, 0.35 eV higher (its largest move is S's 1.43 Å and its shortest new contact is S–S at 2.10 Å); the same site from a starting structure with bonded anions, 0.39 eV higher (its largest move is S's 1.06 Å and its shortest new contact is S–S at 2.12 Å); the same site from a starting structure with bonded anions, 0.61 eV higher."]}, "run_times": {"this_property": ["The learned potential PET-OMat, relaxations of a supercell with a vacancy (63 atoms, 1 defect position): 29 s on 16 vCPUs (Intel Xeon).", "r²SCAN relaxation in a fixed cell, 7 runs (4 k-points): from 30 s (64 atoms, 5 steps) to 86 s (63 atoms, 15 steps) on 16 vCPUs (AMD EPYC), summing to 5.6 min.", "r²SCAN single point, 13 runs (63 atoms): from 32 s (4 k-points, spin-polarised) to 3.5 min (16 k-points, spin-polarised) on 16 vCPUs, summing to 11 min.", "r²SCAN single point, 2 runs (16 atoms): 10 s (16 k-points) and 22 s (64 k-points) on 4 vCPUs (AMD EPYC).", "Together these used 4.7 vCPU-hours.", "Its runs, timed or not, include those on the perfect crystal, but not any shared ones behind its element's energy."]}}